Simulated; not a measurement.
{"material": "amorphous SiO₂/largely crystalline HfO₂ with an oxide layer of 50% Tc and 50% Yb", "family": "dipole layers between amorphous silica and largely crystalline hafnia", "design": {"dopant": "Tc", "codopant": "Yb", "share": 50}, "added_cations_1e14_per_cm2": {"Tc": 3.63, "Yb": 3.63}, "method": "Learned potentials made this structure. NEP89 quenched the two films, and PET-MAD relaxed them, and then, with every mass set to 25 u, melted the middle of the stack at 5000 K, held it at 3200 K for 4.5 ps, cooled it to 1400 K in 9 ps and then to 100 K, and relaxed it. r²SCAN in VASP at 420 eV (PAW, Γ point, dipole correction) then relaxed it for up to 12 steps, towards 0.12 eV/Å. Atoms tagged 0 stayed where the potentials put them, and those tagged 2 moved as one body. A threshold shift is the vacuum step of a blank, which is the same stack with a layer of HfO₂, less this stack's. The learned potential is poor for open 4f shells, so it melted Lu in place of Yb, and only the DFT relaxation tells the two apart. There Yb is trivalent, with its 4f electrons held in the core, so their levels are left out of the gap. In trials with Tc alone, no chain of bonds joined the silica to the hafnia in 8 of 11 cells. The shift of such a cell is that of two separate faces with the oxide between them, and not of a bonded gate stack. Our DFT code has no PAW file of Eu, Gd or Yb with 4f in the core, so VASP calculated these cells. The undoped ones are our DFT code's.", "check_against_measurements": "This method missed its check: for six elements, differences between mean shifts were 0.32 V off, where 0.25 was allowed and predicting no change gives 0.44. That supports a large change's direction, and not its size. The other quantities are unchecked. No measured shift was compared for Tc. No measured shift was compared for Yb.", "limits": "There is no silicon channel, gate metal or fixed charge, and the layer was put at the interface by hand. The potentials have no explicit long-range electrostatics. PET-MAD's energies favour large dipoles more than r²SCAN's do, so it probably exaggerates differences between layers. The slab's free faces can set its gap. The melt's height is fixed by an assumed volume for each oxide, which the added thickness mostly repeats.", "note": "This is one small glass. Its step scatters from glass to glass by 0.6 to 1.2 V, depending on the layer, so only the mean of many is a prediction. A state's shares are of its weight inside VASP's PAW spheres, and another division would give other shares.", "zero_of_the_shifts": "The blank only adds HfO₂ to HfO₂, which should shift nothing, yet its vacuum step lies 0.26 ± 0.05 V from that of the stack with no layer, for an unknown cause. So the zero of these shifts is unsure by about that much, and those from the blank were mostly more negative than the measured ones.", "r2SCAN": {"vacuum_step_hafnia_less_silica_eV": -0.333, "slab_gap_eV": 0.637, "highest_filled_state_shares": {"Si": 0.0, "O": 0.94, "Hf": 0.06, "Tc": 0.0, "Yb": 0.0}, "lowest_empty_state_shares": {"Si": 0.0, "O": 0.35, "Hf": 0.02, "Tc": 0.61, "Yb": 0.01}, "threshold_shift_V": -1.642, "largest_force_left_eV_per_angstrom": 0.247, "dopants": {"Tc": {"effective_coordination_number": 4.24, "oxygen_bond_angstrom": 1.754, "share_of_its_oxygens_on_Si": 0.11, "share_of_its_oxygens_on_Hf": 0.42}, "Yb": {"effective_coordination_number": 5.34, "oxygen_bond_angstrom": 2.194, "share_of_its_oxygens_on_Si": 0.15, "share_of_its_oxygens_on_Hf": 0.6}}, "Si_O_Si_bridges": 45, "oxygens_on_one_Si": 6, "O_O_bonds": 0}, "structure_from_the_learned_potentials": {"cell_angstrom": [10.5, 10.5, 31.0], "elements": "Si Si O O O Si O Si Si O O Si O O Si O O O O O O Si O O Si Si Si Si O O O Si O O O O Si O Si O O O O O Si O O O Si O O Si O Si O O Si O O O Si O Si O O O O O Si O Si O O O O Hf O Hf O Hf O O Hf O Hf Hf O O Hf O O O Hf O Hf O Hf O O O Hf O Hf O Hf Hf O Hf O O O O O O O O O O O O Hf O O O O Hf Hf O O Hf O O O Hf Hf Hf O Hf O O Hf O O O O Tc O Tc Yb O O O Tc O O O O Yb Yb O O O O O O Yb O O O Tc O O", "tags": "0110110001000111101101101011110110011101111111001001001110100000110001002121111122221222211212122111112211122121112121212212121212222122211122111111111111111111111111111111", "positions_angstrom": [[5.265, 9.789, 6.384], [7.625, 5.718, 9.468], [1.116, 3.772, 14.204], [4.364, 3.748, 6.789], [8.678, 5.138, 10.571], [1.43, 4.785, 13.029], [2.082, 4.79, 7.44], [4.171, 7.804, 8.397], [0.012, 1.104, 7.111], [3.321, 9.914, 12.093], [4.382, 6.175, 8.117], [0.307, 8.926, 6.119], [2.952, 1.602, 7.594], [5.356, 0.902, 11.555], [9.222, 8.916, 11.36], [4.213, 7.292, 14.535], [6.439, 6.354, 13.131], [5.263, 8.869, 7.762], [9.634, 2.644, 11.007], [9.127, 0.01, 11.162], [6.665, 4.502, 8.91], [3.754, 8.459, 11.493], [1.768, 2.923, 9.344], [0.81, 10.486, 6.223], [9.278, 1.397, 12.039], [8.231, 9.89, 6.356], [1.273, 7.809, 12.983], [6.606, 7.382, 11.861], [3.069, 4.689, 12.737], [10.367, 1.115, 13.154], [0.596, 0.721, 8.609], [5.704, 6.773, 14.519], [3.501, 4.356, 19.77], [3.448, 6.298, 5.748], [4.139, 8.991, 5.458], [7.886, 8.336, 12.081], [3.728, 0.817, 11.428], [6.878, 2.842, 10.79], [2.056, 1.378, 8.927], [2.505, 7.565, 11.961], [9.377, 8.211, 9.924], [7.776, 1.605, 12.768], [6.673, 6.69, 10.395], [5.395, 3.104, 12.947], [9.991, 4.172, 10.537], [3.138, 2.178, 12.074], [1.498, 8.148, 5.328], [10.365, 4.466, 8.916], [6.383, 2.066, 12.111], [6.758, 9.815, 5.698], [2.825, 8.132, 7.539], [5.814, 3.47, 9.772], [8.307, 6.558, 8.209], [2.994, 7.885, 5.931], [3.892, 8.205, 9.91], [3.021, 0.646, 9.973], [4.028, 3.56, 12.125], [8.932, 0.849, 6.748], [10.483, 8.447, 12.273], [9.318, 9.075, 5.43], [3.603, 5.219, 7.009], [0.397, 2.699, 7.0], [4.455, 2.186, 7.396], [5.073, 0.924, 6.558], [4.549, 4.028, 10.644], [0.606, 4.702, 11.614], [5.297, 2.321, 8.794], [10.45, 8.149, 7.538], [1.056, 3.74, 8.109], [5.253, 8.24, 12.021], [9.045, 8.014, 8.367], [8.076, 9.159, 7.789], [2.025, 5.65, 25.612], [2.448, 1.566, 21.88], [9.021, 5.65, 25.608], [2.593, 0.186, 17.54], [3.15, 5.346, 16.097], [3.729, 5.477, 21.377], [7.538, 5.729, 20.109], [7.222, 0.383, 21.292], [9.014, 2.84, 25.668], [2.019, 0.399, 25.618], [0.272, 1.691, 25.246], [0.276, 0.438, 23.662], [0.322, 8.56, 17.942], [9.027, 9.529, 24.148], [9.026, 0.401, 25.62], [0.271, 3.164, 23.86], [3.773, 6.94, 25.244], [0.628, 10.18, 16.83], [9.696, 7.269, 21.349], [5.522, 8.09, 25.671], [8.33, 7.574, 20.002], [5.518, 0.399, 25.604], [0.219, 5.479, 18.066], [7.28, 0.432, 23.662], [2.023, 4.277, 24.141], [4.814, 1.954, 20.9], [4.601, 6.476, 17.758], [2.024, 4.275, 21.906], [7.348, 4.28, 21.383], [5.428, 10.211, 22.142], [9.018, 4.275, 24.142], [7.259, 5.686, 23.662], [0.304, 5.69, 21.624], [0.223, 10.392, 20.878], [2.715, 8.591, 17.111], [5.516, 4.28, 24.145], [2.025, 2.842, 25.669], [4.22, 7.292, 20.34], [2.023, 8.092, 25.67], [5.851, 5.41, 15.506], [1.815, 9.496, 21.885], [0.763, 6.771, 16.582], [7.277, 8.41, 23.859], [9.615, 9.248, 19.43], [5.518, 5.648, 25.623], [2.068, 6.77, 21.728], [3.761, 0.43, 23.657], [2.382, 1.231, 15.774], [5.523, 9.521, 24.141], [5.515, 2.84, 25.669], [9.252, 7.006, 18.164], [3.774, 8.406, 23.851], [4.589, 0.028, 17.598], [3.768, 1.69, 25.238], [1.812, 3.201, 19.799], [3.77, 3.154, 23.844], [6.945, 8.807, 20.595], [7.272, 6.939, 25.246], [0.276, 8.41, 23.849], [0.277, 5.687, 23.657], [7.265, 3.16, 23.85], [2.456, 8.175, 20.404], [0.276, 6.944, 25.24], [2.024, 9.528, 24.143], [3.777, 5.683, 23.66], [2.508, 7.294, 15.691], [8.999, 10.17, 21.878], [6.413, 0.459, 19.415], [7.268, 1.693, 25.24], [9.028, 8.09, 25.672], [1.548, 9.705, 19.223], [5.438, 4.528, 22.007], [8.402, 6.016, 15.937], [7.976, 7.522, 16.528], [4.266, 3.267, 16.751], [8.772, 2.41, 17.185], [2.226, 3.357, 15.93], [9.107, 4.098, 17.546], [1.247, 7.056, 19.133], [6.941, 7.867, 17.962], [3.886, 0.71, 21.591], [9.177, 4.451, 22.101], [9.134, 8.734, 16.174], [1.592, 8.709, 14.312], [9.222, 1.461, 18.483], [5.2, 1.913, 18.415], [0.766, 0.281, 14.813], [9.691, 1.886, 15.83], [0.28, 4.641, 19.895], [1.319, 3.8, 17.775], [5.975, 4.274, 18.166], [7.079, 2.151, 16.973], [3.785, 10.036, 20.25], [5.475, 9.075, 19.041], [2.926, 1.798, 18.736], [7.45, 2.365, 20.957], [1.155, 6.311, 13.642], [4.913, 4.988, 17.012], [6.656, 7.888, 15.283], [0.54, 1.719, 20.375]]}, "structure_after_r2SCAN": {"cell_angstrom": [10.5, 10.5, 31.0], "elements": "Si Si O O O Si O Si Si O O Si O O Si O O O O O O Si O O Si Si Si Si O O O Si O O O O Si O Si O O O O O Si O O O Si O O Si O Si O O Si O O O Si O Si O O O O O Si O Si O O O O Hf O Hf O Hf O O Hf O Hf Hf O O Hf O O O Hf O Hf O Hf O O O Hf O Hf O Hf Hf O Hf O O O O O O O O O O O O Hf O O O O Hf Hf O O Hf O O O Hf Hf Hf O Hf O O Hf O O O O Tc O Tc Yb O O O Tc O O O O Yb Yb O O O O O O Yb O O O Tc O O", "tags": "0110110001000111101101101011110110011101111111001001001110100000110001002121111122221222211212122111112211122121112121212212121212222122211122111111111111111111111111111111", "positions_angstrom": [[5.265, 9.789, 6.384], [7.616, 5.719, 9.461], [1.116, 3.695, 14.172], [4.364, 3.748, 6.789], [8.663, 5.124, 10.564], [1.404, 4.7, 12.986], [2.082, 4.79, 7.44], [4.171, 7.804, 8.397], [0.012, 1.104, 7.111], [3.32, 9.879, 12.093], [4.382, 6.175, 8.117], [0.307, 8.926, 6.119], [2.952, 1.602, 7.594], [5.357, 0.875, 11.56], [9.132, 8.856, 11.381], [4.026, 6.92, 14.46], [6.346, 6.166, 13.098], [5.263, 8.869, 7.762], [9.581, 2.59, 10.932], [8.986, -0.055, 11.17], [6.665, 4.502, 8.91], [3.717, 8.418, 11.49], [1.774, 2.923, 9.342], [0.81, 10.486, 6.223], [9.24, 1.358, 11.987], [8.231, 9.89, 6.356], [1.217, 7.736, 12.94], [6.538, 7.268, 11.89], [3.042, 4.648, 12.699], [10.391, 1.066, 13.03], [0.596, 0.721, 8.609], [5.527, 6.43, 14.485], [3.259, 4.154, 19.411], [3.448, 6.298, 5.748], [4.139, 8.991, 5.458], [7.83, 8.212, 12.126], [3.73, 0.777, 11.419], [6.86, 2.829, 10.793], [2.056, 1.378, 8.927], [2.416, 7.555, 11.872], [9.339, 8.182, 9.937], [7.772, 1.604, 12.769], [6.639, 6.662, 10.389], [5.376, 3.091, 12.934], [9.953, 4.129, 10.511], [3.136, 2.146, 12.05], [1.498, 8.148, 5.328], [10.365, 4.466, 8.916], [6.374, 2.051, 12.116], [6.758, 9.815, 5.698], [2.825, 8.132, 7.539], [5.815, 3.469, 9.769], [8.307, 6.558, 8.209], [2.994, 7.885, 5.931], [3.916, 8.21, 9.909], [3.022, 0.629, 9.963], [4.016, 3.531, 12.098], [8.932, 0.849, 6.748], [10.404, 8.421, 12.308], [9.318, 9.075, 5.43], [3.603, 5.219, 7.009], [0.397, 2.699, 7.0], [4.455, 2.186, 7.396], [5.073, 0.924, 6.558], [4.544, 4.029, 10.631], [0.575, 4.624, 11.588], [5.297, 2.321, 8.794], [10.45, 8.149, 7.538], [1.056, 3.74, 8.109], [5.179, 8.116, 12.077], [9.045, 8.014, 8.367], [8.076, 9.159, 7.789], [1.812, 5.232, 25.332], [2.149, 1.054, 21.599], [8.808, 5.232, 25.329], [2.387, -0.112, 17.434], [3.012, 5.147, 16.283], [3.528, 5.126, 21.113], [7.357, 5.436, 19.878], [7.024, 0.029, 21.041], [8.801, 2.422, 25.388], [1.806, -0.019, 25.338], [0.059, 1.273, 24.966], [0.062, 0.02, 23.382], [0.13, 8.261, 17.794], [8.814, 9.111, 23.869], [8.812, -0.017, 25.34], [0.058, 2.746, 23.58], [3.56, 6.522, 24.964], [0.446, 9.894, 16.72], [9.483, 6.916, 21.14], [5.309, 7.672, 25.391], [8.126, 7.278, 19.802], [5.305, -0.019, 25.325], [0.024, 5.14, 17.82], [7.067, 0.014, 23.382], [1.81, 3.859, 23.861], [4.525, 1.644, 20.709], [4.725, 6.374, 17.64], [1.842, 3.841, 21.586], [7.135, 3.954, 21.115], [5.231, 9.888, 21.894], [8.805, 3.857, 23.862], [7.046, 5.268, 23.382], [0.055, 5.333, 21.368], [0.057, 10.112, 20.739], [2.504, 8.265, 17.091], [5.302, 3.862, 23.865], [1.812, 2.424, 25.389], [3.998, 6.961, 20.158], [1.81, 7.674, 25.39], [5.688, 5.09, 15.479], [1.581, 9.053, 21.682], [0.575, 6.493, 16.386], [7.064, 7.992, 23.579], [9.408, 8.923, 19.24], [5.305, 5.23, 25.343], [1.846, 6.344, 21.468], [3.548, 0.012, 23.377], [2.19, 0.952, 15.682], [5.31, 9.103, 23.861], [5.302, 2.422, 25.389], [9.046, 6.675, 17.912], [3.561, 7.988, 23.572], [4.358, -0.305, 17.431], [3.554, 1.272, 24.958], [1.583, 2.899, 19.599], [3.557, 2.736, 23.564], [6.704, 8.439, 20.423], [7.059, 6.521, 24.966], [0.062, 7.992, 23.569], [0.064, 5.269, 23.377], [7.052, 2.742, 23.57], [2.213, 7.8, 20.203], [0.062, 6.526, 24.96], [1.811, 9.11, 23.863], [3.564, 5.265, 23.38], [2.343, 7.026, 15.636], [8.796, 9.828, 21.623], [6.19, 0.07, 19.209], [7.055, 1.275, 24.96], [8.815, 7.672, 25.392], [1.314, 9.396, 19.096], [5.221, 4.165, 21.725], [8.293, 5.824, 15.678], [7.865, 7.298, 16.348], [4.207, 3.009, 16.616], [8.541, 2.097, 16.99], [2.206, 3.068, 15.846], [8.89, 3.794, 17.277], [0.992, 6.719, 18.931], [6.932, 7.77, 17.813], [3.68, 0.344, 21.371], [8.965, 4.064, 21.827], [9.001, 8.484, 15.911], [1.561, 8.573, 14.292], [8.992, 1.196, 18.307], [5.025, 1.561, 18.254], [0.564, 0.054, 14.725], [9.412, 1.496, 15.636], [0.056, 4.322, 19.631], [1.076, 3.452, 17.548], [5.787, 4.011, 18.204], [6.845, 1.857, 16.813], [3.555, 9.671, 20.043], [5.23, 8.672, 18.852], [2.751, 1.516, 18.564], [7.184, 2.033, 20.693], [1.122, 6.228, 13.577], [4.764, 4.759, 17.048], [6.421, 7.604, 15.271], [0.313, 1.427, 20.123]]}, "run_times": ["melt and quench of 2 cells with the learned potential PET-MAD, 64 runs (172 atoms): 3,918 to 6,129 s each on 4 vCPUs (AMD EPYC).", "r²SCAN relaxation in VASP, 125 runs (172 atoms): 1,512 to 23,569 s each on 16 vCPUs (AMD EPYC, Intel Xeon).", "HSE06 single point in VASP, 4 runs (172 atoms): 1,584 to 2,868 s each on 16 vCPUs (AMD EPYC).", "r²SCAN relaxation in VASP, with no result as it passed its time limit, 2 runs: 24,004 s each on 16 vCPUs (AMD EPYC)."]}